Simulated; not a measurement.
{"formula": "Ca2SiO4", "space_group": "P2_1/c", "property": "point defect", "of": {"defect": "N on O's site", "site": ["O", "4e", 0.3287, 0.7501, 0.3066]}, "method": {"name": "r²SCAN supercell at one k-point, searched from several starting structures in PBEsol, relaxed in VASP, given its energies by single points in our DFT code, corrected for its size, and set against HSE06's band edges", "program": "VASP 6.6.1 for the supercells' structures, with our DFT code for their energies, our DFT code for the band edges and the permittivity, and pydefect 0.10.1 for the correction", "known_error": "Twenty-four acceptors' levels were 0.26 eV from measured ones on average, and mostly too deep; formation energies were 0.5 eV off for Schottky and Frenkel pairs, nearly all in halides, and a like calculation of neutral oxygen vacancies was 0.8 eV off. All those tests but the oxygen vacancies' had VASP's energies for the supercells, and not our DFT code's. The cells weren't relaxed again in our DFT code, which would usually change the energies only slightly. A capture's relaxation and emission peak are more sensitive to that."}, "notes": ["The remaining notes are on the crystal's structure and ground state.", "A real form can lie above another if it is made at high pressure or temperature. DFT can also misrank two forms, as r²SCAN puts rutile above anatase, and hcp Co above bcc.", "The gap in r²SCAN is typically 20 to 30% too narrow, by our tests."], "structure": {"cell": {"a": 5.505, "b": 6.738, "c": 10.387, "beta": 117.03}, "sites": [["Ca", "4e", 0.017, 0.0023, 0.2985], ["Ca", "4e", 0.2952, 0.6562, 0.5688], ["Si", "4e", 0.3494, 0.2184, 0.5817], ["O", "4e", 0.1499, 0.1679, 0.1375], ["O", "4e", 0.2752, 0.1704, 0.9271], ["O", "4e", 0.2755, 0.5138, 0.0583], ["O", "4e", 0.3287, 0.7501, 0.3066]], "relaxed_in": "r²SCAN", "starting_structure": "a measured one from the Crystallography Open Database"}, "values": {"host_band_gap_eV": 6.64, "stable_charges": null, "transition_levels": [{"charges": "+2/+1", "above_valence_band_eV": null, "below_conduction_band_eV": null}, {"charges": "+1/0", "above_valence_band_eV": null, "below_conduction_band_eV": null}, {"charges": "0/-1", "above_valence_band_eV": 2.5, "below_conduction_band_eV": 4.15}], "formation_energy_with_fermi_level_at_valence_band_top_eV": {"+3": null, "+2": -0.01, "+1": null, "0": 2.18, "-1": 4.67}, "formation_energy_with_fermi_level_in_mid_gap_eV": 1.35, "growth_for_these_energies": {"favours_the_defect": "most", "chemical_potentials_from_elements_at_0_K_eV": {"N": -1.03, "O": -4.3}, "in_equilibrium_with": ["N₂ gas at 1000 K and 1 bar", "solid CaO from the Materials Project", "solid CaSi₂O₂N₂ from the Materials Project"]}, "unpaired_electrons": {"+2": 1, "+1": null, "0": 1, "-1": 0}, "capture_of_a_carrier": {"charge_before": 0, "captures": "electron", "zero_phonon_line_eV": 4.15, "relaxation_energy_eV": 1.37, "mean_phonon_energy_meV": 68, "huang_rhys_factor": null, "classical_barrier_to_nonradiative_capture_eV": null, "emission_peak_if_radiative_eV": 2.78, "emission_width_at_300_K_eV": 0.77}}, "ground_state": {"method": "r²SCAN", "program": "our DFT code", "energy_above_hull_meV_per_atom": 14, "magnetic_order": "none"}, "notes_on_the_results": {"notes": ["Charges from +3 to −1 were calculated, in a supercell of 112 atoms whose images lie 11.5 Å apart. There, at one mean-value k-point, away from Γ, VASP relaxed 15 defect structures with PBEsol, and then, with r²SCAN, the best at each charge that the defect held. A relaxation stops, often at its first step in the second functional, once it is predicted to gain under 4 meV more in the first or 8 meV in the second, and that gain is counted. One that runs out of steps may have up to 50 meV left. The size correction (after Kumagai and Oba) uses a static permittivity of 11.0 to 13.6 by axis. Of three sites it is on the one that is lowest at a charge of −1, by 0.06 and 0.45 eV in PBEsol. Its other charges were started only there, and on another site its levels may differ. Of the four sites that O has, only three were calculated.", "Aligned by the mean electrostatic potential, HSE06's valence-band top lies 0.80 eV below r²SCAN's, and its conduction-band bottom 0.20 eV above r²SCAN's, whose gap is 5.64 eV with the supercell's settings. Unless it is said below, a deep level stays put while those edges move, so its depth changes by that edge's shift.", "The formation energies and levels are from single points in our DFT code with r²SCAN, at the same k-point, on the structures that VASP relaxed: the perfect cell's and the defect's at charges of +3, +2, +1, 0 and −1. The elements' energies are our DFT code's too, as the chemical potentials are. The structures, the spins, the orbitals that decide which states count and the relaxation that follows a capture are VASP's. So are r²SCAN's own gap and band edges above, and the energy by which the perfect crystal traps a carrier, which therefore compares only roughly with the energies here.", "At a charge of −1, it has 1 Si at 1.65 Å and 3 Ca at 2.31 to 2.44 Å, where O had 1 Si at 1.63 Å and 3 Ca at 2.39 to 2.47 Å. At a charge of 0, with one unpaired electron and 74% of the atoms' spin on one N, it has 1 Si at 1.71 Å and 3 Ca at 2.44 to 2.48 Å, where O had 1 Si at 1.63 Å and 3 Ca at 2.39 to 2.47 Å. At a charge of +1, it has 1 O at 1.55 Å, 1 Si at 1.75 Å and 2 Ca at 2.35 to 2.45 Å, where O had 1 Si at 1.63 Å and 3 Ca at 2.39 to 2.47 Å (of which 1 Ca is now 2.92 Å away), and lies 0.7 Å off the site, and 2 O atoms have moved 0.6 to 0.8 Å towards the defect's site. At a charge of +2, with one unpaired electron and 57% of the atoms' spin on one N, it has 1 O at 1.40 Å and 1 Ca at 2.42 Å, where O had 1 Si at 1.63 Å and 3 Ca at 2.39 to 2.47 Å (of which 2 Ca are now 2.75 to 3.43 Å away and 1 Si is now 1.84 Å away), and lies 1.1 Å off the site, and one O atom has moved 0.7 Å towards the defect's site.", "At a charge of +3 it or the atoms near it can rearrange, but the best such structure that was found didn't come out stable: it has 1 O at 1.42 Å, 1 Si at 1.74 Å and 1 Ca at 2.41 Å, where O had 1 Si at 1.63 Å and 3 Ca at 2.39 to 2.47 Å (of which 2 Ca are now 2.72 to 3.15 Å away), and lies 0.7 Å off the site, and one O atom has moved 0.7 Å towards the defect's site.", "At a charge of 0 the defect can capture an electron from the conduction-band bottom, which frees 4.15 eV. The atoms then move, by 2.4 amu^½ Å in mass-weighted distance, and give 1.37 eV to phonons, so the emission peaks at 2.78 eV. Of that relaxation, 0.44 eV is the correction for the cell's size, mostly for the ions' polarisation beyond it. The motion and its forces are only those within the cell. By the forces that set off that motion, the phonons' mean energy is 68 meV. That makes the band 0.72 eV wide at half its height in the cold, and 0.77 eV at 300 K. The classical barrier to capture and the Huang–Rhys factor are too sensitive to the small forces that were left on the initial structure to be given. Any error in HSE06's gap passes into these energies. Stiff modes rule the phonons' mean energy, so a Huang–Rhys factor made from it would be a lower bound. The electron is taken from its band's edge, though by this method it first traps itself in this crystal, by 0.65 eV, which would lower the zero-phonon line by as much. In our tests in GaN, this method's emission peaks were 0.15 to 0.9 eV too low.", "N₂ and O₂ are taken as no richer than at 1000 K and 1 bar, and all else is at 0 K. With the Fermi level near enough to the valence-band top, or less than 1.97 eV below the conduction-band bottom, its energy is below zero, so it would form until it had pushed the Fermi level back.", "By this method, the last hole at a charge of +2 and +1 is bound hardly more deeply, if at all, than one that traps itself in the perfect crystal, which gains 1.17 eV with its self-interaction avoided. So it may belong or pass to the host, and those charges may not be stable. Only the nearest neighbours are listed, so longer bonds may be left out. HSE06 often makes so wide a gap too narrow, by a few tenths of an eV or, in the widest, by over 2 eV, so levels may lie further from one edge or both than is given, and one just inside the true gap may be missed. The edges' error also passes into the formation energies of charged states, and of those with a shallow or localised carrier.", "With two or more holes, this defect may have a lower structure than the search found, since the atoms around it can then bond or move in more ways than were tried. So the values that this is likeliest to change aren't given, and the others are for the structures that were found.", "The remaining notes are on the crystal's structure and ground state.", "The crystal lies 14 meV per atom above another structure of this formula, a measured one (COD 9014595) in space group Pnma."]}, "run_times": {"this_property": ["Our DFT code, r²SCAN single point, 7 runs: from 12 s (28 atoms, 30 k-points) to 2.7 min (112 atoms, 1 k-point, spin-polarised, charged cell) on 4 vCPUs, summing to 11 min.", "Our DFT code, HSE06 single point (28 atoms, 18 k-points): 55 s on 16 vCPUs (AMD EPYC).", "Our DFT code, r²SCAN single point with band energies (28 atoms, 72 k-points, bands at 4 k-points): 8 s on 16 vCPUs (AMD EPYC).", "Our DFT code, r²SCAN DFPT Γ-point phonons, permittivity and Born charges with their ground state (28 atoms, 30 k-points, further k-points of its own for the field's response): 61 s on 16 vCPUs (AMD EPYC).", "pydefect, finite-size charge corrections, 18 runs: 2 to 3 s each on 4 vCPUs (AMD EPYC), summing to 44 s.", "Its runs, timed or not, include those on the perfect crystal, and any on an element, but not those behind its hull of competing phases."]}}